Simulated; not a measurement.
{"formula": "K2TaH7", "space_group": "C2/c", "property": "relaxed structure and formation energy", "method": {"name": "r²SCAN", "program": "dft", "known_error": "On compounds other than oxides and halides in our tests, it missed measured formation enthalpies by 0.06 eV per atom and volumes by 1.6% on average. Its competing phases and elements may have used any of our builds. Put on one zero, their energies agreed within 0.13 meV per atom in nine of ten, but about one magnetic run in fifty ended in another state."}, "notes": ["A learned potential took the relaxation's first steps, and DFT finished it. No distortion of lower symmetry was looked for, except any that an order of spins or orbitals brings, so the crystal may be unstable against one.", "The values with spin–orbit coupling rest on a further run, with no atom moved. All the others leave it out.", "The hull is built from a list of measured and predicted phases of these elements, in the same method. Most of those were relaxed by a learned potential and then loosely by DFT, which in a few left the potential's cell as it was.", "In our tests the cohesive energies of 22 transition metals missed by 0.4 eV per atom on average, and a compound carries its elements' errors in proportion.", "The formation energy leaves out zero-point energy, which matters with so much hydrogen.", "A label such as H1 counts that element's sites, in the structure's order.", "The formation energy is relative to bcc K, bcc Ta and H₂ molecules.", "Our list of phases has no other structure of this formula, so none was compared.", "The gap in r²SCAN is typically 20 to 30% too narrow, by our tests."], "structure": {"cell": {"a": 12.596, "b": 6.335, "c": 6.619, "beta": 120.92}, "sites": [["K", "8f", 0.1702, 0.0249, 0.1382], ["Ta", "4e", 0, 0.4812, 0.25], ["H", "4e", 0, 0.19, 0.25], ["H", "8f", 0.0664, 0.3942, 0.0535], ["H", "8f", 0.1032, 0.2986, 0.7837], ["H", "8f", 0.1563, 0.3768, 0.4385]], "relaxed_in": "r²SCAN", "before_relaxation": {"source": "a guess, made by putting other elements into another crystal's structure, and relaxing or resizing it with learned potentials", "space_group": "C2/c", "cell": {"a": 12.52, "b": 6.357, "c": 6.494, "beta": 120.57}, "sites": [["K", "8f", 0.1707, 0.0392, 0.1325], ["Ta", "4e", 0, 0.4757, 0.25], ["H", "4e", 0, 0.183, 0.25], ["H", "8f", 0.0735, 0.3972, 0.0569], ["H", "8f", 0.0995, 0.3029, 0.7624], ["H", "8f", 0.1583, 0.3717, 0.4352]]}}, "values": {"formation_energy_eV_per_atom": -0.315, "energy_above_hull_meV_per_atom": 0, "cohesive_energy_eV_per_atom": 2.92, "band_gap_eV": 2.96, "gap_is_direct": false, "least_direct_gap_eV": 3.0, "density_g_per_cm3": 3.9, "volume_Å3_per_atom": 11.33, "magnetic_order": "none", "formation_energy_with_spin_orbit_eV_per_atom": -0.314, "band_gap_with_spin_orbit_eV": 2.96, "least_direct_gap_with_spin_orbit_eV": 3.0, "dimensions_of_bonding": 3, "is_polar": false, "nearest_neighbours_Å": {"Ta–H": 1.83, "K–H": 2.58}, "neighbours": {"K": "11 H at 2.58 to 3.05 Å", "Ta": "9 H at 1.83 to 1.95 Å", "H1": "1 Ta at 1.84 Å and 4 K (2 at 2.72 and 2 at 2.81 Å)", "H2": "2 Ta at 1.91 and 1.95 Å (119° apart) and 2 K at 2.60 and 2.98 Å", "H3": "1 Ta at 1.84 Å and 3 K (1 at 2.58, 1 at 2.68 and 1 at 2.85 Å)", "H4": "1 Ta at 1.83 Å and 3 K (1 at 2.59, 1 at 2.66 and 1 at 2.83 Å)"}, "shortest_distances_of_other_pairs_Å": {"Ta–Ta": 3.32, "K–K": 3.32, "K–Ta": 3.84}, "lowest_mixture_of_other_formulas": [{"formula": "KTa2H8", "space_group": "Cmm2", "share_of_atoms": 0.55, "formation_energy_eV_per_atom": -0.182, "structure_is_from": "Alexandria"}, {"formula": "KH", "space_group": "Fm-3m", "share_of_atoms": 0.3, "formation_energy_eV_per_atom": -0.292, "structure_is_from": "the Materials Project"}, {"formula": "H2", "share_of_atoms": 0.15}], "energy_above_that_mixture_meV_per_atom": -128}, "notes_on_the_results": {"notes": ["Through its 9 H, Ta shares edges with 2 Ta. That count leaves out K.", "No moments survive from a start with parallel spins.", "The band gap is indirect, from a point near k = (0.55, 0, −0.54) to the zone-boundary point k = (0.5, 0.5, −0.5). The least direct gap lies at a point near k = (0.55, 0, −0.5). Here k is in the reciprocal axes of the conventional cell."]}, "run_times": {"relaxation_and_ground_state": ["The learned potential PET-MAD, first guess at the structure, which DFT may not use (20 atoms): 13 s on 4 vCPUs (Intel Xeon).", "r²SCAN single point, 2 runs (20 atoms): 8 s (3×3×3 k-mesh) and 17 s (48 k-points, spin-polarised) on 4 vCPUs (Intel Xeon).", "r²SCAN single point (20 atoms, 180 k-points): 7 s on 16 vCPUs (AMD EPYC).", "r²SCAN relaxation (20 atoms, 48 k-points, 7 steps): 7 s on 16 vCPUs (AMD EPYC).", "r²SCAN single point with band energies, 2 runs (20 atoms, 48 k-points): 5 s (bands at 45 k-points) and 7 s (bands at 108 k-points) on 16 vCPUs.", "r²SCAN single point with band energies (20 atoms, 48 k-points, bands at 26 k-points): 8 s on 4 vCPUs (AMD EPYC).", "r²SCAN+SOC single point with band energies (20 atoms, 3×3×3 k-mesh, bands at 12 k-points): 8 s on 16 vCPUs (Intel Xeon).", "Together these used 12 vCPU-minutes."]}}